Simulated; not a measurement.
{"formula": "Mg3Cu4Ga2", "space_group": "C2/m", "property": "optical response and colour of a metal", "method": {"name": "r²SCAN", "program": "dft", "known_error": "In our tests on 21 metals, its reflectance near 633 nm missed the measured one by 4 percentage points in the median, but by 19 to 28 in copper, TiN and AuAl₂, and in an earlier test by 38 in VN."}, "notes": ["The spectrum is that of independent particles, without local fields or spin–orbit coupling. The free electrons' damping isn't calculated, but taken as 0.1 eV. The transitions between bands are smeared by 0.1 eV, and their lifetimes, which would smooth peaks and dips, are left out.", "A reflectance is a flat surface's at normal incidence, and the colour is that of its mirror reflection in daylight. They and ε are means over polarisations. The film is free-standing and has that mean ε, and the sunlight is AM1.5G. The sphere is far smaller than the wavelength, and a value for a range is a mean over photon energy. The dip is the lowest clear local minimum from 390 to 750 nm, and its place is only rough.", "r²SCAN puts the filled d bands of Cu too high, so any transitions from them begin too low, in a true metal by some tenths of an eV.", "The lowest plasmon is taken as the first energy at which ε₁ rises through zero with an ε₂ under 2, or under 5 if that zero is sharp. The strongest peak of energy loss can lie far higher. Over 8 eV ε₁ often grazes zero, so the plasmon can be many eV wide, and another zero could have counted. Its energy hasn't been tested against measurement."], "values": {"unscreened_plasma_energy_of_free_electrons_eV": 6.1, "least_unscreened_plasma_energy_over_polarisations_eV": 4.9, "polarisation_of_plasmon_and_onset": "in the direction in which the crystal conducts best", "lowest_plasmon_eV": 13.14, "interband_onset_eV": null, "reflectance_percent": {"450 nm": 54, "550 nm": 72, "633 nm": 78, "650 nm": 79}, "permittivity_at_633_nm": {"ε1": -19, "ε2": 14}, "dip_in_reflectance": {"wavelength_nm": 460, "reflectance_percent": 54}, "interband_ε2": {"0.5 eV": 45, "0.75 eV": 48, "1 eV": 46, "1.25 eV": 44, "1.5 eV": 33, "2 eV": 13, "3 eV": 11, "5 eV": 4.6}, "plasmonic_quality_−ε1/ε2_at_633_nm": 1.4, "colour_CIELAB": {"L*": 88, "a*": 1, "b*": 14, "C*": 14}, "sunlight_absorbed_by_an_opaque_piece_percent": 27, "daylight_through_a_10_nm_film_percent": 32, "width_of_hyperbolic_range_eV": 0.0, "absorption_of_a_small_sphere_in_water_um2_per_um3": {"400 to 700 nm": 19, "700 to 1350 nm": 2.7}, "mean_interband_ε2_from_800_to_2500_nm": 44}, "structure": {"cell": {"a": 9.109, "b": 4.13, "c": 7.728, "beta": 98.85}, "sites": [["Mg", "2a", 0, 0, 0], ["Mg", "4i", 0.3859, 0, 0.6144], ["Cu", "4i", 0.0922, 0, 0.6296], ["Cu", "4i", 0.2737, 0, 0.9166], ["Ga", "4i", 0.2993, 0, 0.2372]], "relaxed_in": "r²SCAN", "starting_structure": "a calculated one from the Alexandria database"}, "ground_state": {"method": "r²SCAN", "program": "dft", "energy_above_hull_meV_per_atom": 94, "magnetic_order": "none"}, "notes_on_the_results": {"notes": ["The free electrons' plasma energy is 6.10 eV (6.9 along b, 6.3 nearly perpendicular to the ab plane and 4.9 at 6° from a). The plasmon is given for light polarised in the direction in which the crystal conducts best. With the transitions between bands, the lowest plasmon lies at 13.14 eV, where that polarisation's ε₁ rises through zero and ε₂, with the free electrons' part, is 0.62.", "Up to 8 eV, the mean ε₂ of the transitions between bands has a local peak of 11 at 3.2 eV. For light polarised in the direction in which the crystal conducts best, the ε₂ of the transitions between bands is already over 1 at 0.3 eV, the lowest energy that is looked at, so no onset is given. A clear window, in which it stays under 1 just above the plasmon, is looked for only where the plasmon lies under 5 eV.", "At 633 nm, depending on the polarisation, the reflectance runs from 75 to 81%, a contrast of 6 points.", "The absorption of a small sphere of it in water has no strong, clear peak between 0.5 and 5 eV, but rises to 110 μm² per μm³ by 5 eV. The sphere's plasmon needs ε₁ near −3.5 and a small ε₂.", "From 0.72 eV to 1.01 eV, ε₁ is negative for one polarisation and positive for another. But to count as hyperbolic it has to be larger in size than ε₂ in both, and no such range is 0.05 eV wide. Within that stretch it comes nearest at 0.84 eV, where ε is −50 + 40i along b and 9.6 + 50i along a."]}, "run_times": {"this_property": ["r²SCAN single point with independent-particle optics (9 atoms, 450 k-points, 225-point k-mesh for the optics, 111 bands, k·p interpolation between the k-points): 3.0 min on 4 vCPUs (Intel Xeon)."]}}